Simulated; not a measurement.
{"formula": "MgCr2O4", "space_group": "Cmcm", "property": "the elastic constants, and the bulk, shear and Young's moduli", "method": {"name": "small strains, starting from the crystal as relaxed in r²SCAN+D3", "program": "our DFT code", "run_in": "r²SCAN+D3", "as_run": ["Our DFT code strained the relaxed crystal, in r²SCAN+D3."], "in_general": "The cell is strained slightly along each independent direction, its atoms are relaxed, and the elastic constants are read from the stresses, in the ground state's own method and magnetic order. The moduli are Hill's means for a dense polycrystal at 0 K. They say how a perfect crystal gives at first, and nothing of when it yields or breaks. Our DFT code, VASP or ABINIT gives the forces and stresses, and our own scripts fit the constants to them. Outside our DFT code they also relax the atoms, and they correct VASP's stress for its cutoff."}, "notes": ["Our DFT code strained the relaxed crystal, in r²SCAN+D3."], "values": {"bulk_modulus_in_GPa": 210, "shear_modulus_in_GPa": 110, "Young's_modulus_in_GPa": 280}, "structure": {"cell": {"a": 2.832, "b": 9.458, "c": 9.64}, "sites": [["Mg", "4c", 0, 0.1132, 0.25], ["Cr", "8f", 0, 0.3677, 0.0714], ["O", "4a", 0, 0, 0], ["O", "4c", 0, 0.4618, 0.25], ["O", "8f", 0, 0.2719, 0.6145]], "relaxed_in": "r²SCAN+D3", "starting_structure": "a calculated one from the Materials Project"}, "notes_on_the_results": {"notes": ["Elastic constants in GPa (atoms relaxed under strains of about 1%, x along a and y in the plane of a and b, averaged over magnetic domains): C₁₁ = 402, C₁₂ = 129, C₁₃ = 81.1, C₂₂ = 382, C₂₃ = 145, C₃₃ = 395, C₄₄ = 135, C₅₅ = 48.8, C₆₆ = 138.", "A polycrystal, by Hill's mean: bulk modulus 210 GPa, shear modulus 110 GPa, Young's modulus 280 GPa, Poisson's ratio 0.28."]}, "run_times": {"this_calculation": ["Our DFT code, r²SCAN+D3 relaxation in a fixed cell for the elastic constants, 9 runs (28 atoms, 90 k-points, spin-polarised): from 15 s (2 steps) to 50 s (4 steps) on 16 vCPUs, summing to 3.9 min."]}}